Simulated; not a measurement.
{"formula": "Ru2TiGa", "space_group": "Fm-3m", "property": "electron–phonon coupling and superconductivity", "method": {"name": "Harmonic phonons and their coupling to the electrons by linear response in r²SCAN, without spin–orbit coupling, and then the isotropic Eliashberg equations, with an assumed μ* of 0.13, the conventional value (arXiv:cond-mat/9604124), which we take at the phonons' root mean square energy", "program": "dft", "known_error": "In our tests on 39 superconductors it gave 0.3 to 5.5 times the measured transition temperature, and typically 1.3 times, on 20 its λ was typically 1.5 times the value inferred from experiment, and a few metals that hardly superconduct, or don't, got transitions of up to 12 K."}, "notes": ["The mesh of phonons stands for a supercell 13 Å wide. The electrons' smearing of 0.4 eV, with which the phonons were calculated, can hide a weak charge-density wave. For the sums over the Fermi surface, the phonons and their coupling were interpolated onto a much denser mesh.", "Spin fluctuations are left out, and if they are strong here they would lower the transition, or remove it.", "Our own script gets the gap at 0 K, which is Δ and not 2Δ, from the isotropic transition by Mitrović's fit, the coherence length from that gap, and the penetration depth from λ and the plasma energy, as means over directions for a crystal without defects."], "structure": {"cell": {"a": 6.06}, "sites": [["Ru", "8c", 0.25, 0.25, 0.25], ["Ti", "4a", 0, 0, 0], ["Ga", "4b", 0.5, 0.5, 0.5]], "relaxed_in": "r²SCAN", "starting_structure": "a calculated one from the Open Quantum Materials Database"}, "values": {"electron_phonon_coupling_lambda": 0.49, "lambda_by_the_element_that_moves": {"Ru": 0.26, "Ti": 0.11, "Ga": 0.12}, "three_lowest_branches_share_of_lambda_percent": 33, "most_strongly_coupled_share_of_the_zone_that_gives_half_of_lambda_percent": 39, "superconducting_temperature_K": 1.4, "superconducting_temperature_at_other_mu_star_K": {"0.10": 2.5, "0.16": 0.71}, "superconducting_temperature_anisotropic_K": 1.9, "superconducting_temperature_by_mcmillans_formula_K": 1.6, "superconducting_temperature_by_allen_and_dynes_formula_K": 1.6, "superconducting_gap_meV": 0.22, "gap_spread_percent": 58, "london_penetration_depth_nm": 52, "coherence_length_nm": 250, "sommerfeld_coefficient_with_phonon_enhancement_mJ_per_K2_per_mol_of_formula_units": 11, "states_of_both_spins_at_fermi_level_per_eV_per_atom": 0.78, "plasma_energy_eV": 4.6, "root_mean_square_fermi_speed_1e6_m_per_s": 0.38, "coupling_weighted_logarithmic_mean_phonon_energy_meV": 20, "coupling_weighted_root_mean_square_phonon_energy_meV": 22, "lambda_times_mean_square_phonon_energy_meV2": 250, "phonon_energy_below_which_half_of_lambda_lies_meV": 20, "highest_phonon_energy_meV": 36}, "ground_state": {"method": "r²SCAN", "program": "dft", "energy_above_hull_meV_per_atom": 0, "magnetic_order": "none"}, "notes_on_the_results": {"notes": ["The anisotropic transition temperature is from equations that let the gap vary over the Fermi surface, and follow the density of states away from the Fermi level. At a quarter of that temperature, the middle 90% of the states at the Fermi level have gaps of 0.21 to 0.37 meV, a spread of 58% of their mean.", "With an eighth of the points on the mesh for the Fermi surface, λ comes out within 1%, and the transition within 0.1 K. The full mesh's density of states is within 3% of the converged one. The phonons' own mesh wasn't refined. The phonons were calculated directly at none of the wavevectors that would double the primitive cell, so an instability there could be missed."]}, "run_times": {"this_property": ["r²SCAN single point (4 atoms, 6×6×6 k-mesh): 4 s on 4 vCPUs (Intel Xeon).", "r²SCAN relaxation, 2 runs (4 atoms): 6 s (9×9×9 k-mesh, 2 steps) and 8 s (16×16×16 k-mesh, 3 steps) on 4 vCPUs (Intel Xeon).", "r²SCAN DFPT electron–phonon coupling with its ground state, Boltzmann resistivity and Eliashberg equations (4 atoms, 9×9×9 k-mesh, 3×3×3 q-mesh, 24×24×24 fine k- and q-mesh): 4.3 min on 16 vCPUs (AMD EPYC).", "Together these used 70 vCPU-minutes."]}}